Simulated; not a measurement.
{"formula": "Na4CdP2", "space_group": "R-3m", "property": "surface energy and band edges", "of": {"face": "(0 0 0 1)", "termination": "Na, with P at 0.84 Å beneath it as cut"}, "method": {"name": "r²SCAN+rVV10 on a slab, with HSE06 for the band edges that are marked so", "program": "dft", "known_error": "In our tests on ten faces, ionisation energies were on average 0.4 eV off in HSE06 and 0.8 in r²SCAN, and up to 1.1 and 1.7 too low (MgO), and seven faces' affinities 0.3 and 0.4 eV off on average, and up to 0.9 and 1.2; the surface energy is untested."}, "notes": ["The cut breaks 9.4 Na–P (2.87 Å) bonds per nm², for the two new faces together.", "The slab is bare and stoichiometric. A learned potential (PET-OMat) chose its cut and starting positions, from which r²SCAN+rVV10 relaxed it, with its middle held. A reconstruction may have been missed.", "The remaining notes are on the crystal's structure and ground state.", "The gap in r²SCAN+rVV10 is typically 20 to 30% too narrow, by our tests."], "values": {"surface_energy_J_per_m2": 0.31, "ionisation_energy_eV": 3.37, "electron_affinity_eV": 2.22, "ionisation_energy_hse06_eV": 3.61, "electron_affinity_hse06_eV": 2.15, "gap_at_face_eV": 1.15, "tensile_surface_stress_averaged_over_directions_N_per_m": 0.3, "outer_atoms_move_out_from_slab_middle_A": {"Na": -0.14}}, "structure": {"cell": {"a": 4.968, "c": 25.486}, "sites": [["Na", "6c", 0, 0, 0.2065], ["Na", "6c", 0, 0, 0.4057], ["Cd", "3a", 0, 0, 0], ["P", "6c", 0, 0, 0.0938]], "relaxed_in": "r²SCAN+rVV10", "starting_structure": "a calculated one from the Materials Project", "slab": {"atoms": 21, "thickness_A": 25.5, "surface_cell": {"a": 4.97, "b": 4.97, "gamma": 120.0}}}, "ground_state": {"method": "r²SCAN+rVV10", "program": "dft", "energy_above_hull_meV_per_atom": 19, "magnetic_order": "none"}, "run_times": {"this_property": ["The learned potential PET-OMat, first guess at the structure, which DFT may not use (7 atoms): 11 s on 4 vCPUs (AMD EPYC).", "The learned potential PET-OMat, screening and relaxations of candidate slabs, 3 runs (at most 128 atoms): from 58 s (1 face) to 5.0 min (14 faces) on 16 vCPUs (AMD EPYC), summing to 7.1 min.", "r²SCAN+rVV10 relaxation in a fixed cell (14 atoms, 16 k-points, cell with vacuum, 4 steps): 14 s on 4 vCPUs (AMD EPYC).", "r²SCAN+rVV10 relaxation in a fixed cell, 5 runs (cell with vacuum): from 7 s (21 atoms, 16 k-points, 2 steps) to 38 s (42 atoms, 8 k-points, 4 steps) on 16 vCPUs, summing to 1.9 min.", "r²SCAN+rVV10 single point, 7 runs: from 7 s (7 atoms, 75 k-points) to 26 s (28 atoms, 6 k-points, cell with vacuum) on 4 vCPUs (AMD EPYC), summing to 80 s.", "r²SCAN+rVV10 single point, 5 runs (cell with vacuum): from 7 s (28 atoms, 9 k-points) to 23 s (42 atoms, 10 k-points) on 16 vCPUs, summing to 83 s.", "r²SCAN+rVV10 single point with band energies, 3 runs (cell with vacuum): from 10 s (21 atoms, 25 k-points, bands at 12 k-points) to 44 s (42 atoms, 15 k-points, bands at 26 k-points) on 16 vCPUs (AMD EPYC), summing to 91 s.", "r²SCAN+rVV10 single point with band energies, 2 runs (7 atoms, bands at 1 k-point): 5 s (49 k-points) and 6 s (108 k-points) on 4 vCPUs (AMD EPYC).", "HSE06 single point with band energies (7 atoms, 108 k-points, bands at 2 k-points): 18 s on 16 vCPUs (AMD EPYC).", "HSE06 single point, 3 runs (cell with vacuum): from 11 s (14 atoms, 9 k-points) to 46 s (28 atoms, 9 k-points) on 16 vCPUs (AMD EPYC), summing to 96 s.", "Together these used 3.8 vCPU-hours.", "These runs were for 3 cuts of its faces together."]}}